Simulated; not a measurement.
{"step": "MoO2(HCl)(NH2)Cl* → MoO2(NH2)Cl* + HCl*", "face": "β-Mo₂N(001)", "about": "Part of a network of reactions for the thermal atomic layer deposition of Mo2N on itself. The slab was cut from the crystal at rev-vdW-DF2's lattice (a = 4.244, c = 7.987 Å), and is 10.3 Å thick, with its lowest 67% of atoms held and Mo and N outermost. In rev-vdW-DF2 it had the lowest surface energy of 12 endings with the film's own formula, of 8 low-index faces that aren't polar, each in its smallest cell. In rev-vdW-DF2's tests of this slab with Cl, CO and an adatom, a finer k-mesh than the energies' moved an energy of adsorption by up to 0.03 eV (1.3%), a wider cell (where the site was the same) by 0.01 eV (0.4%), and more held layers by 0.01 eV (0.6%), where the percentages are of those energies' mean size. In rev-vdW-DF2 3.5% of the bulk crystal's phonon modes are imaginary, down to 125i cm⁻¹, so it may distort, though this slab didn't. By that functional's static energies this ending would take up more N wherever the film is stable, so a lone fragment here binds to a face that would probably be partly covered. Vibrations are taken on a rigid slab, so by the reduced mass the stretch of a bond to one of its N, other than H's, can be a quarter or more too low. The film is taken to be this form of the crystal, though it may grow in another, or be amorphous.", "method": "Plane-wave PAW DFT in our DFT code. rev-vdW-DF2 made the structures and vibrations, from starts that learned potentials proposed, and r²SCAN+rVV10, optB88-vdW and RPBE are single points on those structures. optB88-vdW is close kin to rev-vdW-DF2, so their agreement shows little, and RPBE has no dispersion, so it binds large fragments too weakly. A star marks what is adsorbed. Each fragment is alone in its cell on a clean face, where a film that grows is crowded and rough. Energies are electronic, with no zero-point energy unless they say so. The slab is Mo72N36, with its lowest 72 atoms held, in a cell of 1.08 nm² by 27.5 Å, with a dipole correction. Its k-mesh is 2×2 shifted for structures and 3×3 shifted for energies, which are extrapolated from a Gaussian smearing of 0.2 eV. Each energy had a search for lower electronic states. rev-vdW-DF2's also tested for a magnet, and the other methods have spin only where it found one. Reactants and products are each at their lowest found, and apart, from runs that aren't among those timed here.", "search": "The learned potential PET-MAD began 36 scans and 80 guesses with the bonds half made, and refined the lowest.", "known_errors": ["Against 9 binding energies of H, O and small molecules on Ru, Rh and Ir, derived from measurements, the mean absolute error was 0.33 eV (29% of the mean size) in rev-vdW-DF2, 0.49 (43%) in r²SCAN+rVV10, 0.33 (29%) in optB88-vdW and 0.29 (25%) in RPBE. In rev-vdW-DF2, all of them were too strong. RPBE's error is mostly that of NH₃ and two alkanes, which it binds too weakly or not at all. In rev-vdW-DF2, 7 differences between them of over 0.2 eV (0.61 on average) were 25% off, and 100% had the right sign. So rev-vdW-DF2 missed our pass mark (0.2 eV and 25%, with differences under 50% off and 85% right in sign). Trends between faces are barely tested. No measured case had a halogen, a precursor or a large ligand, or was on Mo or a compound.", "In all 26 whole reactions that were checked against tabulated enthalpies (of metal halides, carbonyls and RuO₄), all four methods put the way from the gaseous precursor to the film too far uphill, by a mean 1.6 to 1.9 eV a molecule (47% to 57% of the mean size). Their spread doesn't show this error, and how it's shared among the steps is unknown.", "A random 162 steps were searched again on PET-MAD alone, about three times as hard and from another seed. In rev-vdW-DF2 its top was over 0.1 eV lower (about 14% of a typical barrier) in 24, and that much higher in 11. Only 10 of the lower ones were converged saddles that lead to the products, and those were at most 0.5 eV lower.", "As a test of the program alone, VASP made r²SCAN+rVV10 single points on the same structures for 1099 steps of smaller fragments without spin. Its barriers differed from our DFT code's by a mean 0.004 eV (0.6% of their mean size), and by at most 0.03."], "outcome": "Its barrier is unknown, which doesn't show that the step is slow. The search with the potential found no path from these reactants to these products.", "reaction_energy_eV": {"rev-vdW-DF2": -0.13, "r²SCAN+rVV10": -0.12, "optB88-vdW": -0.13, "RPBE": 0.03, "range": "0.16 eV, 156% of their mean size (0.01 eV without RPBE)", "signs": "too near zero to tell"}, "run_times": ["a search for a fragment's poses with the learned potential PET-MAD (117 atoms): 2,145 s on 16 vCPUs (Intel Xeon).", "a search for a step's saddles with the learned potential PET-MAD (117 atoms): 2,349 s on 16 vCPUs (Intel Xeon)."]}